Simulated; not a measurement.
{"formula": "CaTa2O6", "space_group": "Pm-3", "property": "orbital make-up of the electronic states", "method": {"name": "r²SCAN, with Löwdin's projections of the states", "program": "our DFT code", "known_error": "In our tests on 61 crystals, our DFT code and VASP agreed within 0.05 eV on a centre and 1 point on a share nine times in ten, but another choice of orbitals often changes a share by 10 to 60% of itself, and typically moves a centre by 0.1 eV, or by 0.3 for an early metal's d and 0.7 for a metal's p."}, "notes": ["Our DFT code projects the states on free atoms' orbitals, made orthogonal by Löwdin's method, and our own script averages over energy, so counts and shares are approximate.", "A shell's centre is the mean energy of the middle 80% of its filled states, over all its element's atoms, and its marks are the means around their 10% and 90% points. Its count includes its share of the bonds, so a formally empty shell has one too.", "What a shell has below the lowest energy that is counted, as in the 2s bands of N, O and F, is left out, so its count can be short.", "Energies are from the valence-band top, and states are counted down to −12 eV. A shell may have gaps between its marks, so its centre is a mean and needn't be a level. Weight in a distant band can pull a mark far out, and the centre too.", "The shares of the highest filled and the lowest empty state are means over any states that are degenerate with them. Those within 0.3 eV can differ, since a flatter band nearby can outweigh that state.", "The rest of the states lies in shells that aren't named, such as most elements' outer s, or in no orbital, as between the atoms. Most metals' empty p shells aren't projected on, so their neighbours' counts and shares take in part of that weight.", "The empty d shell of Ca is projected on for the shares, and not for the counts.", "The d shell of Ca is wide enough to take in part of the neighbours' states, so its weight in the filled states can be too high.", "These states are calculated without spin–orbit coupling, which would split Ta 5d.", "The remaining notes are on the crystal's structure and ground state.", "A real form can lie above another if it is made at high pressure or temperature. DFT can also misrank two forms, as r²SCAN puts rutile above anatase, and hcp Co above bcc.", "The gap in r²SCAN is typically 20 to 30% too narrow, by our tests.", "With spin–orbit coupling a gap in r²SCAN is usually too narrow, so it needn't be nearer the real one than the gap without."], "caution": "The crystal's structure or ground state is in some doubt; see the notes after the results.", "structure": {"cell": {"a": 7.781}, "sites": [["Ca", "1a", 0, 0, 0], ["Ca", "3c", 0, 0.5, 0.5], ["Ta", "8i", 0.2508, 0.2508, 0.2508], ["O", "12j", 0, 0.2226, 0.2747], ["O", "12k", 0.5, 0.2895, 0.2173]], "relaxed_in": "r²SCAN", "starting_structure": "a calculated one from the Materials Project"}, "values": {"filled_shells": {"Ta 5d": {"electrons_per_atom": 2.3, "centre_eV": -3.75, "lower_mark_eV": -5.3, "upper_mark_eV": -1.9}, "O 2p": {"electrons_per_atom": 5.0, "centre_eV": -2.31, "lower_mark_eV": -4.7, "upper_mark_eV": -0.5}}, "shares_within_0.3_eV_of_the_valence_band_top_percent": {"O 2p": 98, "Ca 3d": 1, "the rest": 1}, "shares_within_0.3_eV_of_the_conduction_band_bottom_percent": {"Ta 5d": 92, "O 2p": 4, "Ca 3d": 3, "the rest": 1}, "shares_of_the_highest_filled_state_percent": {"O 2p": 99, "the rest": 1}, "shares_of_the_lowest_empty_state_percent": {"Ta 5d": 93, "Ca 3d": 5, "O 2p": 2}}, "ground_state": {"method": "r²SCAN", "program": "our DFT code", "energy_above_hull_meV_per_atom": 87, "magnetic_order": "none"}, "notes_on_the_results": {"notes": ["The remaining notes are on the crystal's structure and ground state.", "The crystal lies 87 meV per atom above another structure of this formula, a measured one (COD 9012587) in space group Pnma.", "The ground state's band edges weren't searched for again with spin–orbit coupling, so its gap with that may be too wide."]}, "run_times": {"this_property": ["Our DFT code, r²SCAN single point with density of states, 2 runs (36 atoms, 4×4×4 k-mesh, 7×7×7 k-mesh for the density of states): 23 to 25 s each on 16 vCPUs (AMD EPYC).", "Of these, the runs added for the analysis of the shells (methods run: r²SCAN) used 6.7 vCPU-minutes.", "Of these, the runs added for the analysis of the band edges (methods run: r²SCAN) used 6.1 vCPU-minutes.", "A calculation may also rest on runs that weren't added for it."]}}